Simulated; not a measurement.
{"formula": "NaCrSi2O6", "space_group": "C2/c", "property": "the elastic constants, and the bulk, shear and Young's moduli", "method": {"name": "small strains, starting from the crystal as relaxed in optB86b-vdW", "program": "VASP 6.6.1", "run_in": "optB86b-vdW", "as_run": ["VASP strained the relaxed crystal, in optB86b-vdW."], "in_general": "The cell is strained slightly along each independent direction, its atoms are relaxed, and the elastic constants are read from the stresses, in the ground state's own method and magnetic order. The moduli are Hill's means for a dense polycrystal at 0 K. They say how a perfect crystal gives at first, and nothing of when it yields or breaks. Our DFT code, VASP or ABINIT gives the forces and stresses, and our own scripts fit the constants to them. Outside our DFT code they also relax the atoms, and they correct VASP's stress for its cutoff."}, "notes": ["VASP strained the relaxed crystal, in optB86b-vdW."], "structure": {"cell": {"a": 9.629, "b": 8.711, "c": 5.28, "beta": 107.23}, "sites": [["Na", "4e", 0, 0.1984, 0.25], ["Cr", "4e", 0, 0.5913, 0.25], ["Si", "8f", 0.2076, 0.0927, 0.7684], ["O", "8f", 0.1134, 0.419, 0.1366], ["O", "8f", 0.1396, 0.2612, 0.6927], ["O", "8f", 0.1455, 0.0129, 0.9963]], "relaxed_in": "optB86b-vdW", "starting_structure": "a measured one from the Crystallography Open Database"}, "values": {"bulk_modulus_in_GPa": 122, "shear_modulus_in_GPa": 73, "Young's_modulus_in_GPa": 182}, "notes_on_the_results": {"notes": ["Elastic constants in GPa (atoms relaxed under strains of about 1%, x along a and y in the plane of a and b): C₁₁ = 225, C₁₂ = 89.3, C₁₃ = 58.4, C₂₂ = 204, C₂₃ = 60.9, C₃₃ = 274, C₄₄ = 66.5, C₅₅ = 50.4, C₆₆ = 96.8, C₁₅ = 15.6, C₂₅ = 10.8, C₃₅ = 16.2, C₄₆ = −1.8.", "A polycrystal, by Hill's mean: bulk modulus 122 GPa, shear modulus 72.6 GPa, Young's modulus 182 GPa, Poisson's ratio 0.25."]}, "run_times": {"this_calculation": ["The learned potential PET-OMat, finite-difference Hessian to precondition DFT's relaxation, 9 runs (20 atoms): 9 to 12 s each on 4 vCPUs (AMD EPYC), summing to 94 s.", "VASP, optB86b-vdW relaxation in a fixed cell for the elastic constants, 9 runs (20 atoms, 90 k-points, spin-polarised): from 5.8 min (3 steps) to 9.8 min (4 steps) on 32 vCPUs (AMD EPYC), summing to 68 min.", "Together these used 36 vCPU-hours."]}}